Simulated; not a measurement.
{"formula": "BaBi5", "space_group": "Immm", "property": "orbital make-up of the electronic states", "method": {"name": "r²SCAN+rVV10, with Löwdin's projections of the states", "program": "our DFT code", "known_error": "In our tests on 61 crystals, our DFT code and VASP agreed within 0.05 eV on a centre and 1 point on a share nine times in ten, but another choice of orbitals often changes a share by 10 to 60% of itself, and typically moves a centre by 0.1 eV, or by 0.3 for an early metal's d and 0.7 for a metal's p."}, "notes": ["Our DFT code projects the states on free atoms' orbitals, made orthogonal by Löwdin's method, and our own script averages over energy, so counts and shares are approximate.", "A shell's centre is the mean energy of the middle 80% of its filled states, over all its element's atoms, and its marks are the means around their 10% and 90% points. Its count includes its share of the bonds, so a formally empty shell has one too.", "Energies are from the Fermi level, and states are counted down to −17 eV. A shell may have gaps between its marks, so its centre is a mean and needn't be a level. Weight in a distant band can pull a mark far out, and the centre too.", "Densities of states are of both spins, and are converged to about 5%, except beside narrow peaks and in dips. Those at the Fermi level are averaged over about 0.1 eV, so beside a steep edge they take in its tail.", "The rest of the states lies in shells that aren't named, such as most elements' outer s, or in no orbital, as between the atoms. Most metals' empty p shells aren't projected on, so their neighbours' counts and shares take in part of that weight.", "The empty d shell of Ba is projected on for the shares, and not for the counts.", "The d shell of Ba is wide enough to take in part of the neighbours' states, so its weight at the Fermi level can be too high.", "These states are calculated without spin–orbit coupling, which would split Ba 5p and Bi 6p."], "caution": "The crystal's structure or ground state is in some doubt; see the notes after the results.", "values": {"filled_shells": {"Ba 5p": {"electrons_per_atom": 6.0, "centre_eV": -14.17, "lower_mark_eV": -14.3, "upper_mark_eV": -13.5}, "Bi 6s": {"electrons_per_atom": 1.9, "centre_eV": -10.91, "lower_mark_eV": -12.7, "upper_mark_eV": -7.0}, "Bi 6p": {"electrons_per_atom": 3.3, "centre_eV": -2.66, "lower_mark_eV": -6.5, "upper_mark_eV": -0.6}}, "states_at_the_fermi_level_per_eV_per_atom": 0.55, "mean_states_per_eV_per_atom_in_ranges_from_the_fermi_level": {"−1.5 to 0 eV": 0.51, "−0.3 to 0 eV": 0.52, "0 to 0.3 eV": 0.54, "0 to 1.5 eV": 0.54}, "shares_at_the_fermi_level_percent": {"Bi 6p": 78, "Ba 5d": 11, "Bi 6s": 7, "the rest": 4}, "states_at_the_fermi_level_per_eV_per_atom_of_its_element": {"Ba 5d": 0.35, "Bi 6s": 0.048, "Bi 6p": 0.51}}, "structure": {"cell": {"a": 5.062, "b": 7.119, "c": 11.428}, "sites": [["Ba", "2a", 0, 0, 0], ["Bi", "2d", 0.5, 0, 0.5], ["Bi", "8l", 0, 0.2143, 0.3348]], "relaxed_in": "r²SCAN+rVV10", "starting_structure": "a calculated one from the Alexandria database"}, "ground_state": {"method": "r²SCAN+rVV10", "program": "our DFT code", "energy_above_hull_meV_per_atom": 58, "magnetic_order": "none"}, "notes_on_the_results": {"notes": ["Within 1.5 eV of the Fermi level the density of states, per eV and atom and averaged over about 0.1 eV, is highest (0.62) at +0.95 eV. Within 1.5 eV of the Fermi level it is lowest (0.46) at −1.10 eV.", "The remaining notes are on the crystal's structure and ground state.", "Learned potentials relaxed some other structures of this formula and put them higher, and DFT didn't calculate them, so one may still be lower."]}, "run_times": {"this_property": ["Our DFT code, r²SCAN+rVV10 single point with density of states, 2 runs (6 atoms, 8×8×8 k-mesh, 14×14×14 k-mesh for the density of states): 33 s each on 16 vCPUs (AMD EPYC).", "Of these, the runs added for the analysis of the shells (methods run: r²SCAN+rVV10) used 8.8 vCPU-minutes.", "Of these, the runs added for the analysis of the Fermi level (methods run: r²SCAN+rVV10) used 8.8 vCPU-minutes.", "A calculation may also rest on runs that weren't added for it."]}}